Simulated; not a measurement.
{"formula": "Sr3In11", "space_group": "Immm", "property": "surface energy and work function", "of": {"face": "(1 0 0)", "termination": "Sr3In11, with Sr3In11 at 2.45 Å beneath it as cut"}, "method": {"name": "r²SCAN on a slab", "program": "dft", "known_error": "In our r²SCAN tests, work functions were 0.2 eV too low on average and up to 0.7 (37 faces of 16 crystals), and five elements' mean surface energies within 21% of measurement; compounds' are untested."}, "notes": ["The surface stress is rough: in our test on one face of a metal, it went from 0.8 to 1.9 N/m with the mesh and the thickness.", "The cut breaks 17.2 Sr–In (3.58 to 3.64 Å) and 12.3 In–In (2.98 to 3.34 Å) bonds per nm², for the two new faces together.", "The slab is bare and stoichiometric. A learned potential (PET-OMat) chose its cut and starting positions, from which r²SCAN relaxed it. A reconstruction may have been missed, and no other thickness was tried."], "values": {"surface_energy_J_per_m2": 0.55, "work_function_eV": 3.71, "tensile_surface_stress_averaged_over_directions_N_per_m": 1.8, "outer_atoms_move_out_from_slab_middle_A": {"Sr": -0.06, "In": {"least": -0.12, "greatest": 0.28}}}, "structure": {"cell": {"a": 4.894, "b": 11.352, "c": 14.349}, "sites": [["Sr", "2a", 0, 0, 0], ["Sr", "4i", 0, 0, 0.3138], ["In", "2d", 0.5, 0, 0.5], ["In", "4h", 0, 0.2, 0.5], ["In", "8l", 0, 0.2755, 0.1476], ["In", "8l", 0, 0.374, 0.341]], "relaxed_in": "r²SCAN", "starting_structure": "a calculated one from the Materials Project", "slab": {"atoms": 70, "thickness_A": 12.2, "surface_cell": {"a": 11.35, "b": 14.35, "gamma": 90.0}}}, "ground_state": {"method": "r²SCAN", "program": "dft", "energy_above_hull_meV_per_atom": 7, "magnetic_order": "none"}, "run_times": {"this_property": ["The learned potential PET-OMat, first guess at the structure, which DFT may not use (14 atoms): 8 s on 4 vCPUs (Intel Xeon).", "The learned potential PET-OMat, screening and relaxations of candidate slabs, 3 runs (at most 112 atoms): from 47 s (1 face) to 6.8 min (14 faces) on 16 vCPUs (AMD EPYC), summing to 8.7 min.", "r²SCAN relaxation in a fixed cell, 5 runs (cell with vacuum): from 85 s (28 atoms, 32 k-points, 5 steps) to 2.8 min (28 atoms, 32 k-points, 6 steps) on 16 vCPUs (AMD EPYC), summing to 11 min.", "r²SCAN single point, 9 runs: from 51 s (14 atoms, 576 k-points) to 2.3 min (28 atoms, 288 k-points) on 16 vCPUs (AMD EPYC), summing to 16 min.", "Together these used 9.7 vCPU-hours.", "These runs were for 5 cuts of its faces together."]}}